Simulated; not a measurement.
{"film": "amorphous SrTiO₃", "guest": "Ga", "charge": "+3", "method": "Plane-wave PAW DFT in our DFT code, at Γ, in fixed periodic cells with one added atom of the guest. Many starts were proposed by a learned potential, and r²SCAN found every structure here, with a cutoff of 330 eV, coarse grids and a held total spin. Energies are single points at those structures, with a free spin and the program's search for lower electronic states, in r²SCAN, r²SCAN+rVV10 and PBEsol at 570 eV, and in HSE06 and DD-PBE0 at 510 eV. (The cutoffs are smooth, and the program's warnings quote their upper ends, 10% higher.) Another method may prefer another site, spin or path than r²SCAN's. DD-PBE0 is PBE0 with 1/ε∞ of exact exchange, here 0.26. A full shell with a wide gap was tested for a magnetic state only in r²SCAN. There is no spin–orbit coupling, and no thermal or zero-point term. A cell's highest filled and lowest empty Kohn–Sham levels are given where they lie at the guest, shifted for its images, which can put them outside the gap.", "cells": "The film is modelled by 6 periodic cells, with no surface, which were chosen from 8 for a low energy and a wide gap. First the learned potential PET-MAD-S 1.6 quenched them from the melt at a median rate of about 60 K/ps, with springs to keep hot anions from pairing. r²SCAN, in an earlier build of our DFT code, then aged each by keeping whichever of over 100 local disturbances lowered it, and r²SCAN+rVV10 relaxed it to zero stress. This record uses 2 of them.", "check_against_measurements": "This film and charge haven't been checked. In the method's main check, which it missed, singly charged ions' barriers in SiO₂ and As₂Se₃ were about a quarter too low. Six looser comparisons were from 56% too low to 31% too high, and four disputed or doubtful measurements were missed by factors of 2 to 9.", "known_errors": "Cells' barriers scatter by a median 21% of their mean. A missed chain leaves a barrier too high, and a missed site too low. Searched twice as hard from another seed, 11 barriers under 2.8 eV moved by a mean of 7% (37% at worst). Higher ones are usually too high: 11 moved by a mean of 12% (39% at worst), mostly downwards. The RPA, at r²SCAN's structures, differed from 113 full shells' barriers by a mean of 4%, and VASP's r²SCAN from 14 barriers by 1%. In cells four times as large, 9 barriers at charge +1 moved by a mean of 1.4%, and 3 other saddles weren't found again. Real films have rarer and deeper traps, and other defects, than a few small cells do.", "film_alone": {"atoms_in_a_cell": {"O": 63, "Sr": 21, "Ti": 21}, "density_g_per_cm3": 4.22, "r²SCAN_permittivity_at_Γ_as_a_median_of_three_cells": {"static": 15.32, "optical": 3.8}, "gap_at_Γ_eV": {"r²SCAN": 3.57, "r²SCAN+rVV10": 3.56, "PBEsol": 3.17, "HSE06": 4.8, "DD-PBE0": 5.67}}, "definitions": "A cell's barrier is the highest top on the lowest chain of hops found that takes the guest from its lowest site to a site at least 10 Å away, and counts from the lowest site. The search, in r²SCAN, pulled the guest from the low sites in many directions, ran elastic bands between some of them, converged the saddles that mattered, and relaxed to both sides of each. The other methods were run only at the first site and r²SCAN's one or two highest tops, so they can miss their own highest. It's that atom's own barrier, with no field and no other defect. The charge is the whole cell's, and the barrier has no correction for its images. The film's strain energy is that of its atoms as they stand, with the guest taken away, over the untouched film. Its lasting change compares the last site with the first, each emptied and relaxed. Two of the film's atoms count as bonded up to 0.33 Å over their covalent radii's sum, unless both are Si, Ge, B or P and they share two or more N, O or C neighbours. A bond is listed as broken or made only if their distance also changes by over 0.5 Å, and a metal's contacts with metals, Si or Ge aren't listed.", "this_charge's_mean_energy_over_the_stablest_at_mid-gap_eV": {"r²SCAN": 0.0, "HSE06": 0.0}, "methods_spread_percent_of_r²SCAN's": 8, "methods_agree_on_the_cells'_order": true, "rates": {"about": "log₁₀ of the rate a second of such a move, from each method's mean barrier, with an assumed prefactor of 10¹³ a second, no field, and the film and the charge unchanged. An error of 0.2 eV is 1.5 powers of ten at 400 °C.", "100 °C": {"r²SCAN": -20.4, "r²SCAN+rVV10": -20.2, "PBEsol": -17.8, "HSE06": -20.5, "DD-PBE0": -20.5, "r²SCAN's_slowest_and_fastest_cells": [-27.2, -13.4]}, "400 °C": {"r²SCAN": -5.5, "r²SCAN+rVV10": -5.4, "PBEsol": -4.1, "HSE06": -5.6, "DD-PBE0": -5.6, "r²SCAN's_slowest_and_fastest_cells": [-9.3, -1.7]}}, "by_cell": {"cell 1": {"search": "7 paths that a learned potential proposed, 732 pulls and 17 bands met 349 sites and 73 converged saddles, in 30,872 force calls, of which the last 10,155 gained little or nothing.", "r²SCAN": {"lowest_site": {"film's_bonds_changed": {"broken": {"Sr–O": 1}, "made": {"Sr–O": 1}}, "neighbours_Å": "O 1.83, O 1.83, O 1.88, O 1.90", "guest's_Bader_charge_e": 1.85, "cell's_moment_μB": 0, "film's_strain_energy_eV": 5.59, "atoms_within_3.6_Å_of_the_guest_xyz": "O 0.42 1.42 -1.07; O 1.17 -0.83 1.13; O -1.18 0.32 1.43; O -0.59 -1.29 -1.26; Ti 0.13 -0.54 2.76; Sr -1.91 2.31 0.24; Ti -2.10 -0.51 -2.12; Sr 1.05 -0.46 -3.03; O -3.07 0.51 -1.03; Sr 1.56 -2.90 -0.19; Ti 2.12 2.58 -0.68; O 1.70 2.83 1.00"}, "highest_top": {"distance_from_the_lowest_site_Å": 4.3, "film's_bonds_changed_since_then": {"broken": {"Sr–O": 2}, "made": {"Sr–O": 3}}, "guest's_Bader_charge_e": 1.88, "cell's_moment_μB": 0, "film's_strain_energy_eV": 5.47}, "hops": [{"top_eV": 2.98, "next_site_eV": 1.36, "guest_moves_Å": 5.1, "film's_largest_move_Å": 1.5, "lesser_sites_passed": 16}, {"top_eV": 2.31, "neighbours_at_the_top_Å": "O 1.78, O 1.80, O 1.83", "next_site_eV": 1.01, "neighbours_there_Å": "O 1.87, O 1.88, O 1.89, O 1.89, Sr 3.32", "guest_moves_Å": 3.4, "film's_largest_move_Å": 1.8, "lesser_sites_passed": 4}, {"top_eV": 1.82, "neighbours_at_the_top_Å": "O 1.80, O 1.81, O 1.81", "next_site_eV": 1.06, "neighbours_there_Å": "O 1.86, O 1.89, O 1.89, O 1.89", "guest_moves_Å": 1.7, "film's_largest_move_Å": 1.8, "lesser_sites_passed": 1}, {"top_eV": 1.89, "neighbours_at_the_top_Å": "O 1.89, O 1.94, O 1.98, O 1.99, O 2.29", "next_site_eV": 0.79, "neighbours_there_Å": "O 1.90, O 1.92, O 1.99, O 2.00, O 2.02", "guest_moves_Å": 2.1, "film's_largest_move_Å": 2.4, "lesser_sites_passed": 1}, {"top_eV": 2.47, "next_site_eV": 0.91, "neighbours_there_Å": "O 1.83, O 1.85, O 1.85, O 1.87", "guest_moves_Å": 2.9, "film's_largest_move_Å": 2.5, "lesser_sites_passed": 5}, {"top_eV": 2.21, "neighbours_at_the_top_Å": "O 1.78, O 1.78, O 1.81", "next_site_eV": 2.06, "neighbours_there_Å": "O 1.79, O 1.82, O 1.90, O 1.98", "guest_moves_Å": 0.8, "film's_largest_move_Å": 0.9}], "film's_bonds_changed_at_the_end": {"broken": {"Sr–O": 11, "Ti–O": 8}, "made": {"Sr–O": 8, "Ti–O": 4}}, "lasting_change_in_the_film_eV": 0.94}}}, "doubts": ["Some of these results are doubtful; see the notes after them."], "notes_on_the_results": {"doubts": ["In cell 1 the guest leaves the film damaged, so a lower way probably exists, which may be a collective one.", "In cell 2 the guest leaves the film damaged, so a lower way probably exists, which may be a collective one."]}, "run_times": ["further relaxations at one charge, in r²SCAN at the searches' cutoff, in our DFT code, 2 runs (106 atoms): 83 to 88 s each on one H100.", "a stretch of the search for hops, in r²SCAN at the searches' cutoff, in our DFT code, 9 runs (106 atoms): 324 to 2,387 s each on one H100.", "searches for saddles and their ends with a learned potential, and not DFT, 6 runs (106 atoms): 329 to 714 s each on one shared H100.", "saddles from proposed paths, in r²SCAN at the searches' cutoff, in our DFT code, 3 runs (106 atoms): 59 to 197 s each on one H100.", "bands that could complete a lower chain, in r²SCAN at the searches' cutoff, in our DFT code, 3 runs (106 atoms): 36 to 64 s each on one H100.", "single points in r²SCAN, with the search for lower states, in our DFT code, 9 runs (105 to 106 atoms): 105 to 772 s each on 8 vCPUs (AMD EPYC 9755).", "single points in r²SCAN, then r²SCAN+rVV10, then PBEsol, with the search for lower states, in our DFT code, 5 runs (106 atoms): 169 to 229 s each on 8 vCPUs (AMD EPYC 9755).", "single points in HSE06, then DD-PBE0, with the search for lower states, in our DFT code, 5 runs (106 atoms): 16 to 24 s each on one H100.", "relaxations of the film with the guest taken out, in r²SCAN at the searches' cutoff, in our DFT code, 3 runs (105 atoms): 261 to 400 s each on 4 vCPUs (AMD EPYC 9755)."]}